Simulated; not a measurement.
{"formula": "BaPu2Se4", "space_group": "Cmcm", "property": "Bader charges", "method": {"name": "r²SCAN+rVV10, with Bader's analysis of the density", "program": "our DFT code", "known_error": "In our tests on over 100 crystals, our DFT code's and VASP's mean charges of an element differed by 0.01 e in the median, and by about 0.3 e at most, in perchlorates, where our DFT code's match a calculation with all the electrons."}, "notes": ["A Bader charge is not an oxidation state: in a salt it's usually smaller, and in an alloy it also counts how the atoms share the space.", "Our own script averages the atoms' charges, and gives any maximum of the density on a bond between two like atoms of a non-metal or metalloid to those atoms.", "The values leave out spin–orbit coupling.", "The remaining notes are on the crystal's structure and ground state.", "A partly filled 5f shell has several states in r²SCAN, and a calculation can end in one that is up to 0.1 eV per atom above the lowest, with another gap and another ranking of the magnetic orders.", "r²SCAN puts the filled 5f levels of plutonium too high and the empty ones too low, so the real gap may be much wider than r²SCAN's.", "The ground state's two gaps alone don't show whether spin–orbit coupling has inverted the bands.", "With spin–orbit coupling a gap in r²SCAN+rVV10 is usually too narrow, unless the bands are inverted, so it needn't be nearer the real one than the gap without.", "r²SCAN+rVV10 can choose the wrong magnetic order, or give one to a crystal that really has none."], "caution": "The crystal's structure or ground state is in some doubt; see the notes after the results.", "values": {"mean_charges_e": {"Ba": 1.46, "Pu": 1.73, "Se": -1.23}, "mean_basin_volumes_Å3": {"Ba": 27.4, "Pu": 21.8, "Se": 35.4}}, "structure": {"cell": {"a": 4.286, "b": 13.977, "c": 14.19}, "sites": [["Ba", "4c", 0, 0.1116, 0.25], ["Pu", "8f", 0, 0.3665, 0.0658], ["Se", "4a", 0, 0, 0], ["Se", "4c", 0, 0.4432, 0.25], ["Se", "8f", 0, 0.2669, 0.6142]], "relaxed_in": "r²SCAN+rVV10", "starting_structure": "a calculated one from the Alexandria database"}, "ground_state": {"method": "r²SCAN+rVV10", "program": "our DFT code", "energy_above_hull_meV_per_atom": 21, "magnetic_order": "ferrimagnetic"}, "notes_on_the_results": {"notes": ["The remaining notes are on the crystal's structure and ground state.", "The crystal lies 21 meV per atom above another structure of this formula, one built by analogy with a form of BaLu₂Se₄, in space group Pnma.", "The ground state's moments on plutonium are the spins alone, without the orbital moments that spin–orbit coupling brings. The real moments on plutonium, and their order, may be quite different, or they may vanish.", "Relaxing the crystal in its magnetic order failed or led to another order, so its structure is not its own minimum.", "A distortion to a lower symmetry strains the crystal by up to 0.5% and shifts atoms by up to 0.04 Å, which is averaged out in the structure that is given."]}, "run_times": {"this_property": ["Our DFT code, r²SCAN+rVV10 single point with Bader charges, with its SCF unconverged (28 atoms, 120 k-points, spin-polarised): 38 min on 16 vCPUs (AMD EPYC).", "Our DFT code, r²SCAN+rVV10 single point with Bader charges (28 atoms, 120 k-points, spin-polarised): 2.8 h on 32 vCPUs (Intel Xeon).", "Together these used 101 vCPU-hours."]}}